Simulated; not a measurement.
{"formula": "CrNbVO6", "space_group": "P4_2nm", "property": "lattice thermal conductivity", "of": {"temperature_K": 300}, "method": {"name": "harmonic phonons by finite displacements in r²SCAN+U", "program": "Our DFT code for the forces and phonopy 4.13 for the interpolation, with our own scripts for the force constants and sums", "known_error": "In our tests of r²SCAN, 11 of 136 crystals with a measured structure had an imaginary mode, and in 7 crystals whose lowest mode was at 20i to 73i cm⁻¹, VASP's lay within 9 cm⁻¹ of it."}, "notes": ["The remaining notes are on the crystal's structure and ground state.", "In our tests on oxides, the gap in r²SCAN with a U missed measured ones by 0.5 eV on average, and was about as often too wide as too narrow.", "r²SCAN+U can choose the wrong magnetic order, or give one to a crystal that really has none."], "caution": "Some of these results are doubtful; see the notes after them.", "structure": {"cell": {"a": 4.583, "c": 8.994}, "sites": [["Cr", "2a", 0, 0, 0], ["Nb", "2a", 0, 0, 0.3363], ["V", "2a", 0, 0, 0.6684], ["O", "4c", 0.1927, 0.1927, 0.8305], ["O", "4c", 0.1971, 0.1971, 0.4987], ["O", "4c", 0.2053, 0.2053, 0.1662]], "relaxed_in": "r²SCAN+U (U = 1 eV on Cr and 1 eV on V)", "starting_structure": "a calculated one from the Alexandria database"}, "values": {"conductivity_W_per_m_K": null}, "ground_state": {"method": "r²SCAN+U", "program": "our DFT code", "energy_above_hull_meV_per_atom": 9, "magnetic_order": "ferromagnetic"}, "notes_on_the_results": {"notes": ["No conductivity was calculated, since the Boltzmann equation needs every phonon to be real.", "There are imaginary modes at 6 of the 6 wavevectors that were calculated. The lowest calculated mode is 88i cm⁻¹ at M. It has 60% of its kinetic energy on Nb and 33% on V, and moves the atoms mostly perpendicular to c. So the crystal would distort at 0 K, unless zero-point motion prevents it. Heat can make such a structure stable, which harmonic phonons can't show."]}, "run_times": {"this_property": ["Our DFT code, r²SCAN+U single point, 75 runs (spin-polarised): from 28 s (18 atoms, 512 k-points) to 4.7 min (36 atoms, 256 k-points) on 16 vCPUs (AMD EPYC), summing to 4.1 h.", "Our DFT code, PBEsol+U single point, 6 runs (18 atoms, spin-polarised): from 11 s (36 k-points, light settings) to 37 s (256 k-points) on 4 vCPUs (AMD EPYC), summing to 2.0 min.", "Our DFT code, PBEsol+U search for the lowest filling of the orbitals, 2 runs (18 atoms, 18 k-points, spin-polarised, light settings): 9 to 40 s each on 4 vCPUs (AMD EPYC).", "Our DFT code, PBEsol+U relaxation (18 atoms, 100 k-points, spin-polarised, 7 steps): 14 s on 16 vCPUs (AMD EPYC).", "Our DFT code, PBEsol+U single point with band energies (18 atoms, 192 k-points, bands at 73 k-points, spin-polarised): 19 s on 16 vCPUs (AMD EPYC).", "Our DFT code, PBEsol+U single point with band energies, 2 runs (18 atoms, 192 k-points, spin-polarised): 34 s (bands at 7 k-points) and 40 s (bands at 18 k-points) on 4 vCPUs (AMD EPYC).", "Our DFT code, PBEsol+U DFPT permittivity and Born charges with their ground state (18 atoms, 128 k-points, further k-points of its own for the field's response, spin-polarised): 53 s on 16 vCPUs (AMD EPYC).", "phonopy, phonon spectrum and thermal properties from given force constants (18 atoms): 4 s on 4 vCPUs (AMD EPYC).", "phonopy, phonon density of states from given force constants (18 atoms): 2 s on 4 vCPUs (AMD EPYC).", "Together these used 67 vCPU-hours."]}}